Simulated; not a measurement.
{"material": "amorphous Si₅₀Bi₃₉Hf₁₁ oxide", "nominal_atomic_percent": {"Bi": 13.9, "Hf": 3.92, "O": 64.35, "Si": 17.83}, "how_its_cells_were_made": "The learned potential PET-MAD-S 1.6 cooled 6 melts of about 101 atoms (starting temperature 3900 to 4300 K) at 85 to 95 K/ps, with its pressure corrected to DFT's, to 45% of their starting temperature, and then to 300 K in a few ps. VASP, in r²SCAN+rVV10 without spin, then relaxed each glass's atoms and volume at 0 K. Springs kept the hot anions from pairing. So fast a quench leaves more disorder than a real glass has, and the composition may really crystallise or unmix.", "cell": "Number 2 of 6. One cell's values scatter about the glass's.", "atoms_in_the_cell": {"Bi": 14, "Hf": 4, "O": 65, "Si": 18}, "structure": {"method": "A learned potential's quench, last relaxed in r²SCAN+rVV10 by our DFT code.", "cubic_cell_side_angstrom": 11.328, "positions_angstrom": {"Bi": [[3.45, 9.6, 10.04], [7.6, 1.67, 2.38], [1.41, 2.66, 3.36], [0.42, 10.71, 4.57], [5.77, 7.35, 0.65], [11.12, 0.77, 8.14], [9.62, 4.34, 8.74], [4.06, 4.95, 5.91], [5.76, 8.41, 7.33], [9.8, 7.15, 6.19], [10.14, 2.75, 5.53], [1.12, 8.6, 1.64], [9.63, 5.59, 0.83], [2.98, 0.35, 6.87]], "Hf": [[7.12, 9.87, 10.14], [7.52, 4.57, 3.64], [7.62, 0.48, 7.03], [9.1, 9.7, 1.66]], "O": [[2.17, 0.86, 8.9], [6.96, 6.45, 2.51], [4.54, 5.19, 9.85], [8.96, 8.35, 9.56], [8.49, 3.75, 6.91], [8.91, 10.78, 10.7], [3.31, 0.01, 1.96], [8.59, 4.07, 2.04], [6.39, 4.43, 5.42], [9.49, 0.46, 1.6], [3.31, 7.47, 10.15], [8.02, 1.69, 8.75], [8.21, 1.94, 11.3], [6.02, 3.51, 2.79], [10.96, 5.53, 7.4], [11.09, 1.34, 3.97], [6.31, 0.37, 10.18], [2.2, 5.47, 8.64], [0.28, 8.89, 9.22], [6.55, 7.84, 9.29], [10.71, 6.54, 10.22], [10.93, 2.81, 7.99], [8.35, 6.28, 8.01], [2.65, 0.22, 4.52], [5.73, 1.01, 1.45], [4.52, 9.81, 8.25], [7.54, 8.81, 0.62], [2.23, 6.49, 3.39], [4.27, 7.82, 2.16], [3.71, 3.65, 4.2], [3.69, 2.65, 1.82], [6.16, 3.05, 10.29], [10.66, 3.99, 11.14], [4.53, 6.5, 4.56], [6.83, 10.8, 5.49], [1.66, 2.92, 10.42], [8.36, 2.85, 4.37], [7.32, 10.14, 8.11], [6.42, 2.0, 6.57], [3.63, 1.17, 11.02], [10.8, 1.42, 10.72], [4.29, 6.81, 7.74], [1.36, 7.43, 7.25], [3.91, 2.81, 8.94], [6.75, 8.48, 4.31], [9.5, 0.84, 6.42], [11.31, 6.84, 4.78], [1.87, 5.07, 6.04], [8.31, 6.27, 4.57], [6.02, 4.17, 7.95], [4.18, 5.26, 2.17], [8.98, 8.22, 2.97], [1.03, 1.01, 6.43], [1.91, 9.94, 7.4], [11.06, 9.86, 2.59], [4.91, 10.28, 3.81], [5.25, 9.37, 11.04], [10.77, 9.15, 6.71], [7.53, 10.61, 2.93], [10.51, 8.79, 0.31], [0.11, 6.8, 2.15], [7.93, 6.01, 10.66], [0.72, 2.32, 1.46], [0.3, 4.51, 3.46], [2.27, 9.38, 3.42]], "Si": [[4.19, 1.19, 1.22], [7.73, 7.42, 3.56], [5.17, 3.82, 9.27], [3.82, 6.59, 3.1], [7.99, 7.0, 9.38], [2.84, 1.98, 9.85], [1.27, 5.81, 7.32], [3.37, 10.57, 3.41], [9.43, 0.83, 0.03], [0.32, 2.74, 11.32], [4.43, 3.77, 2.76], [10.5, 8.12, 10.15], [6.51, 10.09, 4.09], [6.88, 3.55, 6.69], [3.55, 6.28, 9.09], [0.74, 8.86, 7.63], [0.66, 6.09, 3.54], [7.11, 1.75, 10.07]]}}, "density": {"method": "The volume that VASP's r²SCAN+rVV10 gave after the learned potential's quench.", "known_error": "It was 4% from the measured density (root mean square) in 45 oxide glasses and dense films.", "g_per_cm3": 5.92}, "thermal_conductivity": {"method": "Calculated by the harmonic theory of Allen and Feldman, in r²SCAN+rVV10 without spin, by our plane-wave PAW DFT code. That relaxed the cell's atoms again at its volume, to 0.003 eV/Å, and found its force constants by perturbation theory, at 500 eV and Γ. They were interpolated to 4×4×4 wavevectors, with the long-ranged forces of the Born charges. A mode's diffusivity sums its couplings to the others by the heat flux, and we gave that sum's delta function a Gaussian's standard deviation of 1.2 meV, which is four spacings of the lower half of the modes. The modes have Bose–Einstein statistics, and the structure is frozen at every temperature. Anharmonicity, the long free paths of sound waves, any electrons' heat and a film's interfaces are left out.", "known_error": "It usually reads low, and it failed its check on films. For about 55 bulk oxide glasses at room temperature, it gave a median 0.8 of the measured value, and 0.65 to 1.1 for eight in ten. About a quarter of those were measured as diffusivities, which we multiplied by our own heat capacities. For 19 oxide and nitride films the median was 0.8 too, but that range was 0.5 to 1.6, and it predicted the changes between one laboratory's films no better than assuming none. In–Zn and In–Ga–Zn oxides read 0.45 to 0.75, and no oxide of Hf or Zr could be checked. Other temperatures are nearly unchecked, and the cold values can be much lower still, as Si₃N₄'s was at 100 K.", "at_300_k_w_per_m_k": 0.572, "along_x_y_and_z_at_300_k_w_per_m_k": [0.595, 0.571, 0.549], "by_temperature_w_per_m_k": {"100 K": 0.312, "150 K": 0.413, "200 K": 0.484, "250 K": 0.535, "300 K": 0.572, "400 K": 0.621, "500 K": 0.651, "600 K": 0.67}}, "dielectric_response": {"method": "Perturbation theory in r²SCAN+rVV10 by our DFT code, on a shifted 2×2×2 mesh, with the ions' part from the harmonic modes at Γ. One soft mode can dominate that part in a cell.", "known_error": "These weren't themselves checked against measurements. In 356 oxide cells both constants were a median 2% above those of a method in VASP, whose static constant erred by about 25% against measured oxides. That one was 1.6 to 1.8 times too high for five of nine films with much La or Zr, and only 0.4 to 0.6 of the four highest measured constants, those of Nb₂O₅, SrTa₂O₆, LaLuO₃ and a bismuth borate.", "electronic_dielectric_constant": 3.6, "static_dielectric_constant": 16.3, "mean_born_charges_e": {"Bi": 3.92, "Hf": 4.79, "O": -2.1, "Si": 3.46}}, "run_times": ["r²SCAN+rVV10 relaxation, perturbation theory with a field and Allen–Feldman sums in our DFT code (101 atoms): 673 s on 16 vCPUs (AMD EPYC)."]}